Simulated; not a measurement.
{"formula": "C14H12N2O5", "space_group": "P-1", "property": "spin–orbit splittings at the band edges", "method": {"name": "r²SCAN with spin–orbit coupling", "program": "dft", "known_error": "In our tests on 11 semiconductors with no atom heavier than tellurium, r²SCAN's split-off energies were typically 5% under the measured ones (in Carrier and Wei, arXiv:cond-mat/0403409), while its gaps are usually too narrow, and its spin splittings have had only one test against measurement (Sakano et al., arXiv:1205.3005)."}, "notes": ["The bands, and so the gap, were made self-consistent with spin–orbit coupling, with no atom moved.", "The crystal has an inversion, which with time reversal keeps every level twofold, so no band's spins are split.", "Coordinates of k are in the reciprocal axes of the conventional cell.", "The remaining notes are on the crystal's structure and ground state.", "In a crystal of molecules, the gap in r²SCAN+rVV10 was typically 35 to 45% narrower than by G₀W₀ in our tests."], "structure": {"cell": {"a": 5.243, "b": 9.255, "c": 13.449, "alpha": 74.46, "beta": 87.19, "gamma": 76.72}, "sites": [["C", "2i", 0.0023, 0.3448, 0.378], ["C", "2i", 0.1086, 0.777, 0.5496], ["C", "2i", 0.1183, 0.0825, 0.8218], ["C", "2i", 0.2757, 0.6024, 0.1253], ["C", "2i", 0.2914, 0.8489, 0.5654], ["C", "2i", 0.3008, 0.651, 0.0202], ["C", "2i", 0.2852, 0.1896, 0.7832], ["C", "2i", 0.323, 0.2429, 0.6778], ["C", "2i", 0.3931, 0.1984, 0.961], ["C", "2i", 0.4165, 0.6551, 0.1893], ["C", "2i", 0.4171, 0.2421, 0.8525], ["C", "2i", 0.4387, 0.8314, 0.6607], ["C", "2i", 0.4695, 0.7492, 0.977], ["C", "2i", 0.4835, 0.3444, 0.6422], ["H", "2i", 0.0273, 0.8109, 0.472], ["H", "2i", 0.0959, 0.0374, 0.9043], ["H", "2i", 0.1518, 0.5243, 0.1611], ["H", "2i", 0.1927, 0.6125, 0.9694], ["H", "2i", 0.2308, 0.2049, 0.6227], ["H", "2i", 0.245, 0.0795, 0.2507], ["H", "2i", 0.2486, 0.6724, 0.7343], ["H", "2i", 0.2803, 0.5255, 0.3283], ["H", "2i", 0.2648, 0.1237, 0.9971], ["H", "2i", 0.3427, 0.9342, 0.4995], ["H", "2i", 0.4916, 0.7817, 0.8941], ["H", "2i", 0.5145, 0.3885, 0.5606], ["O", "2i", 0.072, 0.6072, 0.7165], ["O", "2i", 0.149, 0.0613, 0.1932], ["O", "2i", 0.1667, 0.396, 0.4147], ["O", "2i", 0.406, 0.7313, 0.745], ["O", "2i", 0.4054, 0.0838, 0.3447], ["N", "2i", 0.0046, 0.9603, 0.242], ["N", "2i", 0.3917, 0.6078, 0.2936]], "relaxed_in": "r²SCAN+rVV10", "starting_structure": "a measured one from the Crystallography Open Database"}, "values": {"r²SCAN_gap_without_the_coupling_eV": 2.44, "r²SCAN_gap_with_the_coupling_eV": 2.44, "valence_top_at": "zone-boundary point k = (0.5, 0.5, 0)", "conduction_bottom_at": "zone-boundary point k = (0, 0, 0.5)", "valence_spin_splitting_meV": 0, "valence_spin_splitting_coefficient_α_eV_Å": 0, "conduction_spin_splitting_meV": 0, "conduction_spin_splitting_coefficient_α_eV_Å": 0}, "ground_state": {"method": "r²SCAN+rVV10", "program": "dft", "energy_above_hull_meV_per_atom": 266, "magnetic_order": "none"}, "notes_on_the_results": {"notes": ["Without the coupling, neither edge is a threefold level that lies clear of the other bands, so no split-off energy is given.", "The remaining notes are on the crystal's structure and ground state.", "Its volume ends 8% smaller than in the measured structure from which it began. The calculation leaves out thermal and zero-point expansion."]}, "run_times": {"this_property": ["r²SCAN single point, 2 runs (66 atoms): 16 s (24 k-points) and 33 s (80 k-points) on 16 vCPUs (Intel Xeon).", "r²SCAN single point with band energies, 2 runs (66 atoms, 24 k-points): 24 s (bands at 28 k-points) and 30 s (bands at 53 k-points) on 16 vCPUs (Intel Xeon).", "r²SCAN+SOC single point with band energies (66 atoms, 24 k-points, with a search for the band edges over many further k-points): 17 s on 16 vCPUs (AMD EPYC).", "Together these used 32 vCPU-minutes."]}}